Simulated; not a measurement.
{"formula": "NaCuNiF6", "space_group": "P-31c", "property": "magnetic ground state among collinear orders", "method": {"name": "r²SCAN+U (U = 2.4 eV on Ni)", "program": "dft", "known_error": "On oxides and halides with a U in our tests, it told rightly whether a magnet has a net moment or is an antiferromagnet in 158 of 184, missed measured ordered moments by 0.3 μB on average, and gave an order to 10 of 11 that really have none. Its competing phases and elements may have used any of our builds. Put on one zero, their energies agreed within 0.13 meV per atom in nine of ten, but about one magnetic run in fifty ended in another state."}, "notes": ["The moments are spins alone, and a site's is that within a sphere whose radius is about 0.4 of its atom's shortest bond."], "caution": "Some of these results are doubtful; see the notes after them.", "structure": {"cell": {"a": 5.114, "c": 9.741}, "sites": [["Na", "2b", 0, 0, 0], ["Cu", "2c", "1/3", "2/3", 0.25], ["Ni", "2d", "2/3", "1/3", 0.25], ["F", "12i", 0.016, 0.3676, 0.1421]], "relaxed_in": "r²SCAN+U (U = 2.4 eV on Ni)", "starting_structure": "a calculated one from the Alexandria database"}, "values": {"magnetic_order": "antiferromagnetic", "kind_of_order_is_decided_in_this_method": false, "net_moment_μB_per_formula_unit": 0.0, "site_moments_μB": {"Cu": [1.21, -1.21], "Ni": [1.77, -1.77], "F": [0.16, -0.16]}, "list_of_orders": [{"order": "the ground state's order (spins opposed in none of the Cu–Ni pairs at 2.95 Å, all at 4.87 Å and none at 5.90 Å)", "energy_meV_per_magnetic_atom": -0.3}, {"order": "spins opposed in none of the Cu–Ni pairs at 2.95 Å, half at 4.87 Å and none at 5.90 Å", "energy_meV_per_magnetic_atom": -0.1}, {"order": "parallel spins", "energy_meV_per_magnetic_atom": 0}, {"order": "spins opposed in 1/3 of the Cu–Ni pairs at 2.95 Å, none at 4.87 Å and all at 5.90 Å", "energy_meV_per_magnetic_atom": 0.8}, {"order": "Cu opposed to Ni (spins opposed in all of the Cu–Ni pairs at 2.95 Å, all at 4.87 Å and all at 5.90 Å)", "energy_meV_per_magnetic_atom": 2.5}]}, "ground_state": {"method": "r²SCAN+U", "program": "dft", "energy_above_hull_meV_per_atom": 0}, "notes_on_the_results": {"notes": ["By their coarse meshes of k-points, the list's energies can be several meV off.", "The magnetic order is undecided, since the lowest states are too close to rank with confidence. One of them has a net moment of 4.0 μB per formula unit, and the values are for another. Spins are parallel out to 2.95 Å, and opposed in all of the Cu–Ni pairs at 4.87 Å and in none of the Cu–Cu pairs at 5.11 Å. The spins form alternating (001) layers, 4.9 Å apart.", "This is the lowest state found from 16 collinear starts. The list's distances and energies, per Cu or Ni atom, are from rougher runs with fewer k-points, on the structure relaxed from parallel spins. With the full k-points, and relaxed only where that promised a gain, this state lies 0.3 meV per Cu or Ni atom below parallel spins. Relaxing this order promised next to no gain, so its structure is the one to which the parallel start relaxed. In the rougher runs, an opposed order at +0.9 meV per Cu or Ni atom has a gap in r²SCAN+U that is 0.05 eV wider than parallel spins'. The list leaves out further states, from +0.9 up.", "The crystal has moments on Cu, which has no U, and in our tests on such compounds the gap in r²SCAN+U was typically a third of HSE06's."]}}